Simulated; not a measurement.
{"formula": "ZnS", "space_group": "P6_3mc", "property": "the elastic constants, and the bulk, shear and Young's moduli", "method": {"name": "small strains, starting from the crystal as relaxed in SCAN", "program": "VASP 6.6.1", "run_in": "SCAN", "as_run": ["VASP strained the relaxed crystal, in SCAN."], "in_general": "The cell is strained slightly along each independent direction, its atoms are relaxed, and the elastic constants are read from the stresses, in the ground state's own method and magnetic order. The moduli are Hill's means for a dense polycrystal at 0 K. They say how a perfect crystal gives at first, and nothing of when it yields or breaks. Our DFT code, VASP or ABINIT gives the forces and stresses, and our own scripts fit the constants to them. Outside our DFT code they also relax the atoms, and they correct VASP's stress for its cutoff."}, "notes": ["VASP strained the relaxed crystal, in SCAN."], "caution": "Some of these results are doubtful; see the notes after them.", "values": {"bulk_modulus_in_GPa": null, "shear_modulus_in_GPa": null, "Young's_modulus_in_GPa": null}, "structure": {"cell": {"a": 3.794, "c": 6.227}, "sites": [["Zn", "2b", "1/3", "2/3", 0], ["S", "2b", "1/3", "2/3", 0.374]], "relaxed_in": "SCAN", "starting_structure": "a measured one from the Crystallography Open Database"}, "notes_on_the_results": {"notes": ["Stiffness: no reliable result. Two cells with opposite strains lie on average 0.06 meV per atom lower than they would if their stress were linear in the strain, so the stresses give no reliable elastic constants. That happens where the atoms are about to shift off their places, and any strain of that kind tips them.", "A linear fit to the stresses all the same gives, in GPa, C₁₁ = 124, C₁₂ = 58.1, C₁₃ = 47.2, C₃₃ = 153, C₄₄ = 29.6 (atoms relaxed under strains of about 1%, x along a and y in the plane of a and b). Hill's mean of those gives a bulk modulus of 78.3 GPa and a shear modulus of 34.3 GPa. These numbers may be far off, and don't count as results."]}, "run_times": {"this_calculation": ["The learned potential PET-OMat, finite-difference Hessian to precondition DFT's relaxation, 5 runs (4 atoms): 9 to 10 s each on 4 vCPUs (AMD EPYC), summing to 46 s.", "VASP, SCAN relaxation in a fixed cell for the elastic constants, 3 runs (4 atoms, 320 k-points): from 2.2 min (3 steps) to 2.6 min (2 steps) on 4 vCPUs, summing to 7.2 min.", "VASP, SCAN relaxation in a fixed cell for the elastic constants, 2 runs (4 atoms, 320 k-points): 3.3 min (4 steps) and 4.0 min (5 steps) on 16 vCPUs.", "Together these used 2.5 vCPU-hours."]}}